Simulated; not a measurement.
{"material": "amorphous Ge₂₇S₇₃", "nominal_atomic_percent": {"Ge": 27.0, "S": 73.0}, "how_its_cells_were_made": "A learned potential (a NEP) cooled 6 melts of about 100 atoms (starting temperature 1200 K) at 0.7 K/ps, under 0.3 GPa, and another, PET-MAD, annealed them. VASP, in r²SCAN+rVV10 without spin, then relaxed each glass's atoms and volume at 0 K. The melts were cooled under a load, which was chosen to bring six trial glasses near their measured densities. So fast a quench leaves more disorder than a real glass has, and the composition may really crystallise or unmix.", "cell": "Number 4 of 6. One cell's values scatter about the glass's.", "atoms_in_the_cell": {"Ge": 27, "S": 73}, "structure": {"method": "A learned potential's quench, last relaxed in r²SCAN+rVV10 by our DFT code.", "cubic_cell_side_angstrom": 14.212, "positions_angstrom": {"Ge": [[0.02, 14.2, 1.11], [13.54, 5.73, 7.24], [8.6, 1.09, 9.66], [4.56, 5.32, 6.08], [4.59, 4.28, 0.36], [11.96, 1.44, 9.36], [10.33, 13.29, 7.61], [3.2, 5.29, 12.19], [13.53, 8.46, 5.16], [8.45, 8.1, 12.69], [12.83, 11.59, 6.65], [6.53, 0.33, 11.63], [2.57, 7.66, 4.37], [4.2, 10.51, 4.09], [0.32, 2.7, 8.73], [0.1, 11.56, 13.12], [10.77, 6.12, 5.74], [7.64, 2.84, 13.91], [8.28, 6.89, 10.05], [4.32, 2.95, 3.64], [7.62, 6.55, 7.23], [11.37, 12.18, 0.57], [2.73, 13.38, 3.36], [3.61, 2.13, 7.05], [2.52, 9.58, 11.86], [4.07, 12.92, 6.52], [8.85, 9.9, 0.74]], "S": [[2.65, 2.5, 5.08], [3.38, 11.87, 8.42], [8.66, 10.31, 12.76], [14.03, 6.0, 0.63], [11.52, 13.47, 9.49], [0.09, 7.86, 7.15], [2.46, 5.79, 5.55], [6.65, 4.23, 1.18], [11.63, 4.29, 4.82], [0.12, 9.63, 0.04], [3.08, 9.37, 5.65], [12.45, 4.75, 1.18], [3.65, 6.58, 10.4], [5.51, 8.94, 3.19], [0.76, 4.89, 8.71], [2.15, 1.44, 8.58], [4.41, 3.43, 12.49], [2.06, 7.88, 10.42], [1.12, 4.47, 12.24], [3.96, 7.7, 2.6], [5.17, 0.55, 7.15], [4.63, 14.07, 2.35], [5.7, 4.54, 4.34], [9.49, 13.41, 0.44], [8.6, 6.0, 5.32], [0.1, 12.25, 8.25], [6.69, 7.44, 11.52], [13.48, 1.84, 0.12], [2.15, 9.29, 14.06], [12.22, 12.19, 12.71], [2.78, 11.31, 2.53], [5.55, 11.91, 5.17], [3.78, 6.31, 14.07], [8.24, 4.0, 12.1], [4.71, 10.22, 11.84], [13.82, 10.65, 4.91], [7.83, 5.05, 8.88], [7.42, 11.25, 1.83], [11.71, 13.35, 5.86], [9.57, 11.21, 7.56], [3.13, 3.37, 1.8], [8.45, 8.29, 8.32], [1.66, 10.9, 7.97], [5.68, 1.18, 3.5], [8.38, 7.71, 0.68], [11.39, 8.02, 4.72], [8.71, 0.57, 7.47], [6.44, 0.99, 13.79], [12.83, 2.15, 7.41], [0.56, 7.78, 3.42], [4.54, 12.03, 12.8], [9.92, 4.44, 13.3], [6.6, 1.99, 10.13], [1.38, 13.21, 13.9], [10.21, 2.55, 10.14], [1.05, 11.1, 11.16], [14.13, 6.05, 12.81], [8.72, 12.81, 2.25], [10.94, 10.16, 1.44], [11.41, 10.34, 7.91], [2.16, 13.29, 5.5], [13.21, 3.02, 1.86], [10.02, 7.08, 11.44], [12.76, 12.89, 2.13], [5.54, 7.18, 6.76], [1.09, 0.63, 2.92], [11.41, 5.9, 7.87], [4.55, 13.51, 11.35], [13.6, 4.81, 5.16], [9.8, 2.63, 0.19], [4.62, 3.95, 7.84], [13.67, 1.97, 10.67], [8.45, 13.55, 11.06]]}}, "density": {"method": "The volume that VASP's r²SCAN+rVV10 gave after the learned potential's quench.", "known_error": "It was about 4% under the measured density in 32 chalcogenide glasses and films.", "g_per_cm3": 2.49}, "thermal_conductivity": {"method": "Calculated by the harmonic theory of Allen and Feldman, in r²SCAN+rVV10 without spin, by our plane-wave PAW DFT code. That relaxed the cell's atoms again at its volume, to 0.003 eV/Å, and found its force constants by perturbation theory, at 300 eV and Γ. They were interpolated to 4×4×4 wavevectors, with the long-ranged forces of the Born charges. A mode's diffusivity sums its couplings to the others by the heat flux, and we gave that sum's delta function a Gaussian's standard deviation of 0.63 meV, which is four spacings of the lower half of the modes. The modes have Bose–Einstein statistics, and the structure is frozen at every temperature. Anharmonicity, the long free paths of sound waves, any electrons' heat and a film's interfaces are left out.", "known_error": "It usually reads low, and it failed its check on changes. For about 35 chalcogenide glasses and films at room temperature, it gave a median of about 0.75 of the measured value, and 0.6 to 1.15 for eight in ten. Most bulk selenides read about 0.7, as did Ge₂Sb₂Te₅, the best-measured film, while one laboratory's films and two Te-rich glasses mostly read high. It followed the changes among bulk Ge–Ga–Se glasses, but among like tellurides it did worse than assuming none. Other temperatures are unchecked, and many such glasses soften or crystallise below 600 K.", "at_300_k_w_per_m_k": 0.178, "along_x_y_and_z_at_300_k_w_per_m_k": [0.19, 0.216, 0.128], "by_temperature_w_per_m_k": {"100 K": 0.14, "150 K": 0.158, "200 K": 0.168, "250 K": 0.174, "300 K": 0.178, "400 K": 0.182, "500 K": 0.184, "600 K": 0.185}}, "dielectric_response": {"method": "Perturbation theory in r²SCAN+rVV10 by our DFT code, on one shifted k-point, with the ions' part from the harmonic modes at Γ. One soft mode can dominate that part in a cell.", "known_error": "These weren't checked against measurements, and defect levels in a quenched cell's gap can inflate them. In 99 chalcogenide cells the electronic constant was a median 6% above that of a method in VASP, and the static one 9%.", "electronic_dielectric_constant": 4.23, "static_dielectric_constant": 5.48, "mean_born_charges_e": {"Ge": 2.44, "S": -0.9}}, "run_times": ["r²SCAN+rVV10 relaxation, perturbation theory with a field and Allen–Feldman sums in our DFT code (100 atoms): 625 s on 16 vCPUs (AMD EPYC)."]}